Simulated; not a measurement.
{"formula": "MgIn2Sn3", "space_group": "Cmmm", "property": "Bader charges", "method": {"name": "r²SCAN, with Bader's analysis of the density", "program": "our DFT code", "known_error": "In our tests on over 100 crystals, our DFT code's and VASP's mean charges of an element differed by 0.01 e in the median, and by about 0.3 e at most, in perchlorates, where our DFT code's match a calculation with all the electrons."}, "notes": ["Sites are numbered by element in the order of the structure's list, and are given only where an element's atoms differ by 0.05 e or more.", "A Bader charge is not an oxidation state: in a salt it's usually smaller, and in an alloy it also counts how the atoms share the space.", "Our own script averages the atoms' charges, and gives any maximum of the density on a bond between two like atoms of a non-metal or metalloid to those atoms.", "Electrons between the atoms, as in an electride, count as an atom's unless the density has a maximum there.", "The values leave out spin–orbit coupling.", "The remaining notes are on the crystal's structure and ground state.", "r²SCAN puts grey tin, the reference for Sn, about 0.1 eV per atom too far below white tin, the metal (against the real difference in Mehl et al., arXiv:2010.07168). So a metal's formation energy can be about 0.1 eV too high for each Sn atom, as our fit to measured intermetallics also finds, with a wide scatter. That changes its energy above the hull only where elemental Sn is a competing phase."], "caution": "The crystal's structure or ground state is in some doubt; see the notes after the results.", "values": {"mean_charges_e": {"Mg": 1.49, "In": 0.16, "Sn": -0.6}, "charges_of_unlike_sites_e": {"Sn1": -0.93, "Sn2": -0.43}, "mean_basin_volumes_Å3": {"Mg": 8.0, "In": 26.4, "Sn": 32.9}}, "structure": {"cell": {"a": 4.271, "b": 17.29, "c": 4.317}, "sites": [["Mg", "2a", 0, 0, 0], ["In", "4i", 0, 0.3207, 0], ["Sn", "2c", 0.5, 0, 0.5], ["Sn", "4j", 0, 0.1374, 0.5]], "relaxed_in": "r²SCAN", "starting_structure": "a calculated one from the Alexandria database"}, "ground_state": {"method": "r²SCAN", "program": "our DFT code", "energy_above_hull_meV_per_atom": 122, "magnetic_order": "none"}, "notes_on_the_results": {"notes": ["The remaining notes are on the crystal's structure and ground state.", "The crystal's relaxation moved far from the starting structure."]}, "run_times": {"this_property": ["Our DFT code, r²SCAN single point with Bader charges (6 atoms, 576 k-points): 18 s on 4 vCPUs (AMD EPYC)."]}}